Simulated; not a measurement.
{"formula": "YScZn2Sn2", "space_group": "P6_3/mmc", "property": "orbital make-up of the electronic states", "method": {"name": "r²SCAN, with Löwdin's projections of the states", "program": "our DFT code", "known_error": "In our tests on 61 crystals, our DFT code and VASP agreed within 0.05 eV on a centre and 1 point on a share nine times in ten, but another choice of orbitals often changes a share by 10 to 60% of itself, and typically moves a centre by 0.1 eV, or by 0.3 for an early metal's d and 0.7 for a metal's p."}, "notes": ["Our DFT code projects the states on free atoms' orbitals, made orthogonal by Löwdin's method, and our own script averages over energy, so counts and shares are approximate.", "A shell's centre is the mean energy of the middle 80% of its filled states, over all its element's atoms, and its marks are the means around their 10% and 90% points. Its count includes its share of the bonds, so a formally empty shell has one too.", "In our tests against measurement (in arXiv:1505.05245 and arXiv:2007.11150), r²SCAN put the d states of Zn and Cd 1.6 to 3.2 eV too high.", "Energies are from the Fermi level, and states are counted down to −17 eV. A shell may have gaps between its marks, so its centre is a mean and needn't be a level. Weight in a distant band can pull a mark far out, and the centre too.", "Densities of states are of both spins, and are converged to about 5%, except beside narrow peaks and in dips. Those at the Fermi level are averaged over about 0.1 eV, so beside a steep edge they take in its tail.", "The rest of the states lies in shells that aren't named, such as most elements' outer s, or in no orbital, as between the atoms. Most metals' empty p shells aren't projected on, so their neighbours' counts and shares take in part of that weight.", "The d shells of Y and Sc are wide enough to take in part of the neighbours' states, so their weight in the filled states and at the Fermi level can be too high.", "These states are calculated without spin–orbit coupling, which would split Sn 5p."], "values": {"filled_shells": {"Y 4d": {"electrons_per_atom": 2.1, "centre_eV": -2.47, "lower_mark_eV": -7.1, "upper_mark_eV": -0.7}, "Sc 3d": {"electrons_per_atom": 2.1, "centre_eV": -2.07, "lower_mark_eV": -6.2, "upper_mark_eV": -0.7}, "Zn 3d": {"electrons_per_atom": 9.9, "centre_eV": -8.0, "lower_mark_eV": -8.3, "upper_mark_eV": -7.6}, "Sn 5s": {"electrons_per_atom": 1.5, "centre_eV": -8.07, "lower_mark_eV": -9.6, "upper_mark_eV": -4.5}, "Sn 5p": {"electrons_per_atom": 3.6, "centre_eV": -2.78, "lower_mark_eV": -5.9, "upper_mark_eV": -1.1}}, "states_at_the_fermi_level_per_eV_per_atom": 0.16, "mean_states_per_eV_per_atom_in_ranges_from_the_fermi_level": {"−1.5 to 0 eV": 0.36, "−0.3 to 0 eV": 0.14, "0 to 0.3 eV": 0.18, "0 to 1.5 eV": 0.49}, "shares_at_the_fermi_level_percent": {"Y 4d": 35, "Sc 3d": 31, "Sn 5p": 18, "Zn 3d": 1, "Sn 5s": 1, "the rest": 14}, "states_at_the_fermi_level_per_eV_per_atom_of_its_element": {"Y 4d": 0.34, "Sc 3d": 0.3, "Zn 3d": 0.005, "Sn 5s": 0.005, "Sn 5p": 0.086}}, "structure": {"cell": {"a": 4.387, "c": 15.775}, "sites": [["Y", "2a", 0, 0, 0], ["Sc", "2b", 0, 0, 0.25], ["Zn", "4f", "1/3", "2/3", 0.1672], ["Sn", "4f", "1/3", "2/3", 0.6179]], "relaxed_in": "r²SCAN", "starting_structure": "a calculated one from the Open Quantum Materials Database"}, "ground_state": {"method": "r²SCAN", "program": "our DFT code", "energy_above_hull_meV_per_atom": 0, "magnetic_order": "none"}, "notes_on_the_results": {"notes": ["Within 1.5 eV of the Fermi level the density of states, per eV and atom and averaged over about 0.1 eV, is highest (0.94) at the upper end of that range. Within 1.5 eV of the Fermi level it is lowest (0.12) at −0.35 eV."]}, "run_times": {"this_property": ["Our DFT code, r²SCAN single point with density of states (12 atoms, 243 k-points, 1,445-point k-mesh for the density of states): 19 s on 16 vCPUs (AMD EPYC)."]}}